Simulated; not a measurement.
{"formula": "CuHgH2F6", "space_group": "P2_1/c", "property": "magnetic ground state among collinear orders", "method": {"name": "r²SCAN", "program": "dft", "known_error": "On insulators without a U in our tests, it told rightly whether a magnet has a net moment or is an antiferromagnet in 124 of 135, missed measured ordered moments by 0.4 μB on average, and gave an order to 9 of 22 that really have none. Its competing phases and elements may have used any of our builds. Put on one zero, their energies agreed within 0.13 meV per atom in nine of ten, but about one magnetic run in fifty ended in another state."}, "notes": ["The moments are spins alone, and a site's is that within a sphere whose radius is about 0.4 of its atom's shortest bond.", "A label such as F2 counts that element's sites, in the structure's order.", "The values with spin–orbit coupling rest on a further run, with no atom moved and the spins started along c. All the others leave it out."], "caution": "Some of these results are doubtful; see the notes after them.", "values": {"magnetic_order": "antiferromagnetic", "kind_of_order_is_decided_in_this_method": false, "net_moment_μB_per_formula_unit": 0.0, "site_moments_μB": {"Cu": [0.77, -0.77], "F2": [0.04, -0.04], "F3": [0.05, -0.05]}, "with_spin_orbit": {"sizes_of_spin_moments_μB": {"Cu": 0.77}}, "without_it_on_the_same_k_points": {"sizes_of_spin_moments_μB": {"Cu": 0.77}}, "list_of_orders": [{"order": "the ground state's order (spins opposed in all of the Cu–Cu pairs at 5.33 Å, none at 5.39 Å and none at 6.03 Å)", "energy_meV_per_magnetic_atom": -0.3}, {"order": "spins opposed in half of the Cu–Cu pairs at 5.33 Å, none at 5.39 Å and all at 6.03 Å", "energy_meV_per_magnetic_atom": -0.2}, {"order": "spins opposed in half of the Cu–Cu pairs at 5.33 Å, all at 5.39 Å and none at 6.03 Å", "energy_meV_per_magnetic_atom": -0.1}, {"order": "spins opposed in half of the Cu–Cu pairs at 5.33 Å, all at 5.39 Å and all at 6.03 Å", "energy_meV_per_magnetic_atom": -0.1}, {"order": "parallel spins", "energy_meV_per_magnetic_atom": 0}]}, "structure": {"cell": {"a": 5.393, "b": 6.032, "c": 8.782, "beta": 121.93}, "sites": [["Cu", "2a", 0, 0, 0], ["Hg", "2d", 0.5, 0, 0.5], ["H", "4e", 0.0995, 0.1484, 0.7497], ["F", "4e", 0.0152, 0.659, 0.8893], ["F", "4e", 0.2289, 0.1431, 0.919], ["F", "4e", 0.3479, 0.559, 0.7256]], "relaxed_in": "r²SCAN", "starting_structure": "a calculated one from the Alexandria database"}, "ground_state": {"method": "r²SCAN", "program": "dft", "energy_above_hull_meV_per_atom": 41}, "notes_on_the_results": {"notes": ["By their coarse meshes of k-points, the list's energies can be several meV off.", "The lowest orders that were compared lie within 1 meV per magnetic atom of each other, so in this method the crystal would order only below about 10 K, if at all, unless other pairs of spins couple more strongly.", "The magnetic order is undecided, since the lowest states are too close to rank with confidence. One of them has a net moment of 1.0 μB per formula unit, and the values are for another. Spins are opposed in all of the Cu–Cu pairs at 5.33 Å and in none at 5.39 Å. The spins form alternating (001) layers, 3.7 Å apart.", "This is the lowest state found from 11 collinear starts. The list's distances and energies, per Cu, are from rougher runs with fewer k-points, on the structure relaxed from parallel spins. With the full k-points, and relaxed only where that promised a gain, this state lies 0.3 meV per Cu below parallel spins. Relaxing this order promised next to no gain, so its structure is the one to which the parallel start relaxed. The gap depends on the order: in r²SCAN and on the same k-points, another state, with a net moment of 1.0 μB per formula unit, has a gap that is 0.14 eV narrower. The list leaves out further states, from +0.1 up.", "Without a U, the gap in r²SCAN of a compound with moments on an open d shell can be several times too narrow."]}}